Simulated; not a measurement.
{"series": "Ions by the loss of F from BrFₙ, in the gas", "what_changes": "the number of F ligands, n", "about": "These values are gathered from the members' own records, and the series may have further members that aren't given here. A pair of members is compared in the methods that have both. The methods disagree on it if two put it in opposite orders, each by more than any stated margin, and it's otherwise too close to tell if one is within that margin. Signs are counted likewise. A percentage is null where the mean size is within the margin. Agreement between methods doesn't show that they're right.", "quantities": [{"quantity": "the threshold at 0 K of dissociative attachment, with the electron on what is lost, in eV", "methods_and_checks": ["A threshold is the least energy that an electron has to bring for the parts at rest, with no barrier or resonance calculated, and a negative one means that the step gives out energy. Single points in PySCF, in a triple-zeta basis with diffuse functions (quadruple zeta for CCSD(T)), on ωB97X-D3(BJ) structures, with a shared spin–orbit shift and, unless the value is vertical, zero-point energy. A member may never have been made. Each ion has the lowest form that any start reached. Other isomers weren't searched for, and may lie lower. Thresholds of attachment aren't checked against measurements."], "members": [{"member": "e⁻ + BrF → Br + F⁻", "ωB97M-V": -0.85, "PBE0-D3(BJ)": -0.76, "r²SCAN-D4": -0.75, "B2GP-PLYP-D3(BJ)": -0.96, "CCSD(T)": -0.85}, {"member": "e⁻ + BrF2 → BrF + F⁻", "ωB97M-V": -2.07, "PBE0-D3(BJ)": -1.79, "r²SCAN-D4": -1.57, "B2GP-PLYP-D3(BJ)": -2.1, "CCSD(T)": -2.19}, {"member": "e⁻ + BrF3 → BrF2 + F⁻", "ωB97M-V": -1.0, "PBE0-D3(BJ)": -0.97, "r²SCAN-D4": -0.96, "B2GP-PLYP-D3(BJ)": -1.12, "CCSD(T)": -0.95}, {"member": "e⁻ + BrF4 → BrF3 + F⁻", "ωB97M-V": -2.27, "PBE0-D3(BJ)": -1.97, "r²SCAN-D4": -1.68, "B2GP-PLYP-D3(BJ)": -2.32, "CCSD(T)": -2.35}, {"member": "e⁻ + BrF5 → BrF4 + F⁻", "ωB97M-V": -0.94, "PBE0-D3(BJ)": -0.96, "r²SCAN-D4": -0.92, "B2GP-PLYP-D3(BJ)": -1.06, "CCSD(T)": -0.82}], "agreement": {"margin": 0.05, "all methods": {"on_each_member's_sign": {"agree": 5, "disagree": 0}, "on_each_pair's_order": {"agree": 8, "disagree": 0, "too_close_to_tell": 2}}, "PBE0-D3(BJ) against ωB97M-V": {"on_each_member's_sign": {"agree": 5, "disagree": 0}, "on_each_pair's_order": {"agree": 9, "disagree": 0, "too_close_to_tell": 1}, "mean_difference": 0.136, "mean_absolute_difference_as_percent_of_the_mean_size": 10.1, "mean_absolute_difference_in_changes_between_members_as_percent_of_their_mean_size": 22.4}, "r²SCAN-D4 against ωB97M-V": {"on_each_member's_sign": {"agree": 5, "disagree": 0}, "on_each_pair's_order": {"agree": 9, "disagree": 0, "too_close_to_tell": 1}, "mean_difference": 0.25, "mean_absolute_difference_as_percent_of_the_mean_size": 17.5, "mean_absolute_difference_in_changes_between_members_as_percent_of_their_mean_size": 40.3}, "B2GP-PLYP-D3(BJ) against ωB97M-V": {"on_each_member's_sign": {"agree": 5, "disagree": 0}, "on_each_pair's_order": {"agree": 10, "disagree": 0}, "mean_difference": -0.086, "mean_absolute_difference_as_percent_of_the_mean_size": 6.0, "mean_absolute_difference_in_changes_between_members_as_percent_of_their_mean_size": 6.3}, "CCSD(T) against ωB97M-V": {"on_each_member's_sign": {"agree": 5, "disagree": 0}, "on_each_pair's_order": {"agree": 9, "disagree": 0, "too_close_to_tell": 1}, "mean_difference": -0.006, "mean_absolute_difference_as_percent_of_the_mean_size": 5.2, "mean_absolute_difference_in_changes_between_members_as_percent_of_their_mean_size": 15.4}}}, {"quantity": "the threshold at 0 K of dissociative ionisation, in eV", "methods_and_checks": ["A threshold is the least energy that an electron has to bring for the parts at rest, with no barrier or resonance calculated, and a negative one means that the step gives out energy. Single points in PySCF, in a triple-zeta basis with diffuse functions (quadruple zeta for CCSD(T)), on ωB97X-D3(BJ) structures, with a shared spin–orbit shift and, unless the value is vertical, zero-point energy. A member may never have been made. Each ion has the lowest form that any start reached. Other isomers weren't searched for, and may lie lower. The check that follows covers only the members that are marked as within it. On 16 measured thresholds of dissociative ionisation (of halomethanes, three hydrides and three carbonyls), ωB97M-V is off by a mean of 0.25 eV (2.1%), which passes the limit of 3% that was set beforehand, as do its trends."], "members": [{"member": "e⁻ + BrF → Br⁺ + F + 2 e⁻", "ωB97M-V": 14.2, "PBE0-D3(BJ)": 14.21, "r²SCAN-D4": 14.35, "B2GP-PLYP-D3(BJ)": 14.06, "CCSD(T)": 14.17}, {"member": "e⁻ + BrF2 → BrF⁺ + F + 2 e⁻", "ωB97M-V": 12.85, "PBE0-D3(BJ)": 13.0, "r²SCAN-D4": 13.25, "B2GP-PLYP-D3(BJ)": 12.86, "CCSD(T)": 12.81}, {"member": "e⁻ + BrF3 → BrF2⁺ + F + 2 e⁻", "ωB97M-V": 12.82, "PBE0-D3(BJ)": 12.89, "r²SCAN-D4": 13.09, "B2GP-PLYP-D3(BJ)": 12.83, "CCSD(T)": 12.81}, {"member": "e⁻ + BrF4 → BrF3⁺ + F + 2 e⁻", "ωB97M-V": 13.06, "PBE0-D3(BJ)": 13.12, "r²SCAN-D4": 13.32, "B2GP-PLYP-D3(BJ)": 13.11, "CCSD(T)": 13.06}, {"member": "e⁻ + BrF5 → BrF4⁺ + F + 2 e⁻", "ωB97M-V": 13.18, "PBE0-D3(BJ)": 13.18, "r²SCAN-D4": 13.36, "B2GP-PLYP-D3(BJ)": 13.19, "CCSD(T)": 13.18}], "agreement": {"margin": 0.05, "all methods": {"on_each_member's_sign": {"agree": 5, "disagree": 0}, "on_each_pair's_order": {"agree": 8, "disagree": 0, "too_close_to_tell": 2}}, "PBE0-D3(BJ) against ωB97M-V": {"on_each_member's_sign": {"agree": 5, "disagree": 0}, "on_each_pair's_order": {"agree": 9, "disagree": 0, "too_close_to_tell": 1}, "mean_difference": 0.058, "mean_absolute_difference_as_percent_of_the_mean_size": 0.4, "mean_absolute_difference_in_changes_between_members_as_percent_of_their_mean_size": 11.7}, "r²SCAN-D4 against ωB97M-V": {"on_each_member's_sign": {"agree": 5, "disagree": 0}, "on_each_pair's_order": {"agree": 8, "disagree": 0, "too_close_to_tell": 2}, "mean_difference": 0.252, "mean_absolute_difference_as_percent_of_the_mean_size": 1.9, "mean_absolute_difference_in_changes_between_members_as_percent_of_their_mean_size": 19.1}, "B2GP-PLYP-D3(BJ) against ωB97M-V": {"on_each_member's_sign": {"agree": 5, "disagree": 0}, "on_each_pair's_order": {"agree": 9, "disagree": 0, "too_close_to_tell": 1}, "mean_difference": -0.012, "mean_absolute_difference_as_percent_of_the_mean_size": 0.3, "mean_absolute_difference_in_changes_between_members_as_percent_of_their_mean_size": 12.3}, "CCSD(T) against ωB97M-V": {"on_each_member's_sign": {"agree": 5, "disagree": 0}, "on_each_pair's_order": {"agree": 9, "disagree": 0, "too_close_to_tell": 1}, "mean_difference": -0.016, "mean_absolute_difference_as_percent_of_the_mean_size": 0.1, "mean_absolute_difference_in_changes_between_members_as_percent_of_their_mean_size": 3.6}}}, {"quantity": "the threshold at 0 K of dissociative attachment, with the electron on what remains, in eV", "methods_and_checks": ["A threshold is the least energy that an electron has to bring for the parts at rest, with no barrier or resonance calculated, and a negative one means that the step gives out energy. Single points in PySCF, in a triple-zeta basis with diffuse functions (quadruple zeta for CCSD(T)), on ωB97X-D3(BJ) structures, with a shared spin–orbit shift and, unless the value is vertical, zero-point energy. A member may never have been made. Each ion has the lowest form that any start reached. Other isomers weren't searched for, and may lie lower. Thresholds of attachment aren't checked against measurements."], "members": [{"member": "e⁻ + BrF → Br⁻ + F", "ωB97M-V": -0.74, "PBE0-D3(BJ)": -0.8, "r²SCAN-D4": -0.79, "B2GP-PLYP-D3(BJ)": -0.84, "CCSD(T)": -0.77}, {"member": "e⁻ + BrF2 → BrF⁻ + F", "ωB97M-V": -1.08, "PBE0-D3(BJ)": -1.02, "r²SCAN-D4": -0.89, "B2GP-PLYP-D3(BJ)": -1.1, "CCSD(T)": -1.04}, {"member": "e⁻ + BrF3 → BrF2⁻ + F", "ωB97M-V": -2.17, "PBE0-D3(BJ)": -2.13, "r²SCAN-D4": -1.98, "B2GP-PLYP-D3(BJ)": -2.32, "CCSD(T)": -2.2}, {"member": "e⁻ + BrF4 → BrF3⁻ + F", "ωB97M-V": -2.23, "PBE0-D3(BJ)": -2.12, "r²SCAN-D4": -1.84, "B2GP-PLYP-D3(BJ)": -2.25, "CCSD(T)": -2.15}, {"member": "e⁻ + BrF5 → BrF4⁻ + F", "ωB97M-V": -2.9, "PBE0-D3(BJ)": -2.89, "r²SCAN-D4": -2.68, "B2GP-PLYP-D3(BJ)": -3.15, "CCSD(T)": -2.87}], "agreement": {"margin": 0.05, "all methods": {"on_each_member's_sign": {"agree": 5, "disagree": 0}, "on_each_pair's_order": {"agree": 9, "disagree": 1}}, "PBE0-D3(BJ) against ωB97M-V": {"on_each_member's_sign": {"agree": 5, "disagree": 0}, "on_each_pair's_order": {"agree": 9, "disagree": 0, "too_close_to_tell": 1}, "mean_difference": 0.032, "mean_absolute_difference_as_percent_of_the_mean_size": 3.1, "mean_absolute_difference_in_changes_between_members_as_percent_of_their_mean_size": 7.1}, "r²SCAN-D4 against ωB97M-V": {"on_each_member's_sign": {"agree": 5, "disagree": 0}, "on_each_pair's_order": {"agree": 9, "disagree": 1}, "mean_difference": 0.188, "mean_absolute_difference_as_percent_of_the_mean_size": 11.4, "mean_absolute_difference_in_changes_between_members_as_percent_of_their_mean_size": 16.6}, "B2GP-PLYP-D3(BJ) against ωB97M-V": {"on_each_member's_sign": {"agree": 5, "disagree": 0}, "on_each_pair's_order": {"agree": 9, "disagree": 1}, "mean_difference": -0.108, "mean_absolute_difference_as_percent_of_the_mean_size": 5.9, "mean_absolute_difference_in_changes_between_members_as_percent_of_their_mean_size": 10.8}, "CCSD(T) against ωB97M-V": {"on_each_member's_sign": {"agree": 5, "disagree": 0}, "on_each_pair's_order": {"agree": 9, "disagree": 0, "too_close_to_tell": 1}, "mean_difference": 0.018, "mean_absolute_difference_as_percent_of_the_mean_size": 2.3, "mean_absolute_difference_in_changes_between_members_as_percent_of_their_mean_size": 5.3}}}]}